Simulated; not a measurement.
{"formula": "HfAu", "space_group": "P4/nmm", "property": "cell", "units": {"volume": "Å³ per atom", "a": "Å", "c": "Å"}, "notes": ["A calculated cell leaves out zero-point and thermal expansion, unless its method names them.", "The starting structure is a calculated one from the Materials Project, with 4 atoms in the primitive cell.", "A method without structure_from relaxed the crystal itself. Its time sums all of its runs on this crystal, with any search of magnetic orders. A method with structure_from starts from that ground state, whose runs its time leaves out, and so does one with relaxed_again_from, which then relaxes the crystal by its own method. Runs on elements and free atoms, which many crystals share, are mostly left out too. Machines differ, so like runs' times can differ severalfold. K-points are counted before symmetry."], "calculated": {"learned potentials": [{"method": "MACE-MPA-0 (a learned potential that was trained on PBE), at its own relaxed structure and not DFT's", "program": "UPET 0.3.1; MACE 0.3.16; ASE 3.30", "calculation": "a look by learned potentials", "values": {"volume": 19.21}, "vCPU_hours": 0.22, "longest_run": "The learned potentials MACE-MPA-0, PET-MAD, PET-OMat and PET-OMATPES, relaxation in each (2 atoms): 31 s on 4 vCPUs (AMD EPYC)", "time_is_shared_with": ["PET-MAD", "PET-OMATPES", "PET-OMat"]}, {"method": "PET-MAD (a learned potential that was trained on r²SCAN), at its own relaxed structure and not DFT's", "program": "UPET 0.3.1; MACE 0.3.16; ASE 3.30", "calculation": "a look by learned potentials", "values": {"volume": 19.26}, "vCPU_hours": 0.22, "longest_run": "The learned potentials MACE-MPA-0, PET-MAD, PET-OMat and PET-OMATPES, relaxation in each (2 atoms): 31 s on 4 vCPUs (AMD EPYC)", "time_is_shared_with": ["PET-OMATPES", "PET-OMat", "MACE-MPA-0"]}, {"method": "PET-OMat (a learned potential that was trained on PBE), at its own relaxed structure and not DFT's", "program": "UPET 0.3.1; MACE 0.3.16; ASE 3.30", "calculation": "a look by learned potentials", "values": {"volume": 19.56}, "vCPU_hours": 0.22, "longest_run": "The learned potentials MACE-MPA-0, PET-MAD, PET-OMat and PET-OMATPES, relaxation in each (2 atoms): 31 s on 4 vCPUs (AMD EPYC)", "time_is_shared_with": ["PET-MAD", "PET-OMATPES", "MACE-MPA-0"]}, {"method": "PET-OMATPES (a learned potential that was trained on r²SCAN), at its own relaxed structure and not DFT's", "program": "UPET 0.3.1; MACE 0.3.16; ASE 3.30", "calculation": "a look by learned potentials", "values": {"volume": 19.18}, "vCPU_hours": 0.22, "longest_run": "The learned potentials MACE-MPA-0, PET-MAD, PET-OMat and PET-OMATPES, relaxation in each (2 atoms): 31 s on 4 vCPUs (AMD EPYC)", "time_is_shared_with": ["PET-MAD", "PET-OMat", "MACE-MPA-0"]}], "the local density approximation": [{"method": "LDA", "program": "our DFT code", "values": {"volume": 18.33, "a": 3.436, "c": 6.211}, "vCPU_hours": 0.076, "longest_run": "Our DFT code, LDA relaxation (4 atoms, 2,744 k-points, 4 steps): 26 s on 4 vCPUs (AMD EPYC)"}], "GGAs": [{"method": "AM05", "program": "VASP 6.6.1", "values": {"volume": 18.74, "a": 3.457, "c": 6.273}}, {"method": "BLYP", "program": "our DFT code", "values": {"volume": 20.63, "a": 3.572, "c": 6.467}, "vCPU_hours": 0.07, "longest_run": "Our DFT code, BLYP relaxation (4 atoms, 2,366 k-points, 5 steps): 17 s on 4 vCPUs (Intel Xeon)"}, {"method": "PBE", "program": "VASP 6.6.1", "values": {"volume": 19.61, "a": 3.51, "c": 6.367}}, {"method": "PBE", "program": "our DFT code", "values": {"volume": 19.66, "a": 3.513, "c": 6.374}, "vCPU_hours": 0.086, "longest_run": "Our DFT code, PBE relaxation (4 atoms, 2,700 k-points, 5 steps): 22 s on 4 vCPUs (Intel Xeon)"}, {"method": "PBEsol", "program": "our DFT code", "values": {"volume": 18.84, "a": 3.465, "c": 6.276}, "vCPU_hours": 0.089, "longest_run": "Our DFT code, PBEsol relaxation (4 atoms, 2,744 k-points, 5 steps): 28 s on 4 vCPUs (AMD EPYC)"}, {"method": "PBEsol", "program": "VASP 6.6.1", "values": {"volume": 18.8, "a": 3.462, "c": 6.274}}, {"method": "revPBE", "program": "our DFT code", "values": {"volume": 20.0, "a": 3.531, "c": 6.416}, "vCPU_hours": 0.094, "longest_run": "Our DFT code, revPBE relaxation (4 atoms, 2,700 k-points, 5 steps): 21 s on 4 vCPUs (Intel Xeon)"}, {"method": "RPBE", "program": "our DFT code", "values": {"volume": 20.13, "a": 3.538, "c": 6.433}, "vCPU_hours": 0.1, "longest_run": "Our DFT code, RPBE relaxation (4 atoms, 2,700 k-points, 5 steps): 36 s on 4 vCPUs (AMD EPYC)"}], "GGAs with dispersion forces": [{"method": "BEEF-vdW", "program": "VASP 6.6.1", "values": {"volume": 19.86, "a": 3.517, "c": 6.423}}, {"method": "optB86b-vdW", "program": "VASP 6.6.1", "values": {"volume": 19.12, "a": 3.481, "c": 6.311}}, {"method": "optB88-vdW", "program": "VASP 6.6.1", "values": {"volume": 19.47, "a": 3.503, "c": 6.347}}, {"method": "PBE+D3", "program": "our DFT code", "values": {"volume": 19.03, "a": 3.474, "c": 6.307}, "vCPU_hours": 0.096, "longest_run": "Our DFT code, PBE+D3 relaxation (4 atoms, 2,744 k-points, 5 steps): 22 s on 4 vCPUs (Intel Xeon)"}, {"method": "rev-vdW-DF2", "program": "VASP 6.6.1", "values": {"volume": 19.18, "a": 3.485, "c": 6.317}}, {"method": "revPBE+D3", "program": "our DFT code", "values": {"volume": 18.81, "a": 3.458, "c": 6.295}, "vCPU_hours": 0.087, "longest_run": "Our DFT code, revPBE+D3 relaxation (4 atoms, 2,744 k-points, 5 steps): 22 s on 4 vCPUs (Intel Xeon)"}, {"method": "rVV10", "program": "VASP 6.6.1", "values": {"volume": 20.01, "a": 3.533, "c": 6.415}}, {"method": "vdW-DF-cx", "program": "VASP 6.6.1", "values": {"volume": 18.86, "a": 3.465, "c": 6.283}}, {"method": "vdW-DF2", "program": "VASP 6.6.1", "values": {"volume": 21.2, "a": 3.597, "c": 6.556}}, {"method": "vdW-DF3-opt2", "program": "VASP 6.6.1", "values": {"volume": 19.11, "a": 3.481, "c": 6.308}}], "meta-GGAs": [{"method": "LAK", "program": "VASP 6.6.1", "values": {"volume": 20.12, "a": 3.53, "c": 6.459}}, {"method": "MS2", "program": "VASP 6.6.1", "values": {"volume": 18.71, "a": 3.452, "c": 6.282}}, {"method": "OFR2", "program": "VASP 6.6.1", "values": {"volume": 18.9, "a": 3.467, "c": 6.289}}, {"method": "revTPSS", "program": "VASP 6.6.1", "values": {"volume": 18.82, "a": 3.459, "c": 6.292}}, {"method": "r²SCAN", "program": "our DFT code", "values": {"volume": 19.28, "a": 3.491, "c": 6.33}, "vCPU_hours": 0.16, "longest_run": "Our DFT code, r²SCAN relaxation (4 atoms, 2,744 k-points, 4 steps): 22 s on 16 vCPUs (Intel Xeon)"}, {"method": "r²SCAN", "program": "VASP 6.6.1", "values": {"volume": 19.19, "a": 3.485, "c": 6.32}}, {"method": "r²SCAN", "program": "ABINIT 10.8.3", "values": {"volume": 19.26, "a": 3.488, "c": 6.331}}, {"method": "r²SCAN+D3", "program": "our DFT code", "values": {"volume": 19.0, "a": 3.473, "c": 6.301}, "vCPU_hours": 0.14, "longest_run": "Our DFT code, r²SCAN+D3 single point (4 atoms, 392 k-points, spin-polarised, light settings): 15 s on 4 vCPUs (AMD EPYC)"}, {"method": "r²SCAN+D4", "program": "our DFT code", "values": {"volume": 19.16, "a": 3.483, "c": 6.315}, "vCPU_hours": 0.12, "longest_run": "Our DFT code, r²SCAN+D4 single point with band energies (4 atoms, 576 k-points, bands at 270 k-points): 19 s on 4 vCPUs (AMD EPYC)"}, {"method": "r²SCAN+rVV10", "program": "our DFT code", "values": {"volume": 19.03, "a": 3.475, "c": 6.303}, "vCPU_hours": 0.15, "longest_run": "Our DFT code, r²SCAN+rVV10 single point with band energies (4 atoms, 576 k-points, bands at 270 k-points): 15 s on 4 vCPUs (AMD EPYC)"}, {"method": "r²SCAN-L", "program": "VASP 6.6.1", "values": {"volume": 19.55, "a": 3.5, "c": 6.386}}, {"method": "SCAN", "program": "VASP 6.6.1", "values": {"volume": 18.74, "a": 3.469, "c": 6.229}}], "hybrid functionals": [{"method": "B3LYP", "program": "our DFT code", "values": {"volume": 20.17, "a": 3.532, "c": 6.467}, "vCPU_hours": 1.9, "longest_run": "Our DFT code, B3LYP relaxation (4 atoms, 405 k-points, 8 steps): 6.4 min on 16 vCPUs (Intel Xeon)"}, {"method": "HSE06", "program": "our DFT code", "values": {"volume": 19.39, "a": 3.488, "c": 6.376}, "vCPU_hours": 1.5, "longest_run": "Our DFT code, HSE06 relaxation (4 atoms, 405 k-points, 6 steps): 4.8 min on 16 vCPUs (Intel Xeon)"}, {"method": "HSE06", "program": "VASP 6.6.1", "values": {"volume": 19.25, "a": 3.441, "c": 6.503}}, {"method": "HSE06+D3", "program": "our DFT code", "values": {"volume": 18.53, "a": 3.433, "c": 6.286}, "vCPU_hours": 1.3, "longest_run": "Our DFT code, HSE06+D3 relaxation (4 atoms, 405 k-points, 6 steps): 4.2 min on 16 vCPUs (Intel Xeon)"}, {"method": "HSEsol", "program": "our DFT code", "values": {"volume": 18.86, "a": 3.458, "c": 6.309}, "vCPU_hours": 1.2, "longest_run": "Our DFT code, HSEsol relaxation (4 atoms, 405 k-points, 5 steps): 3.9 min on 16 vCPUs (Intel Xeon)"}, {"method": "PBE0", "program": "our DFT code", "values": {"volume": 19.41, "a": 3.486, "c": 6.388}, "vCPU_hours": 2.4, "longest_run": "Our DFT code, PBE0 relaxation (4 atoms, 405 k-points, 6 steps): 8.3 min on 16 vCPUs (Intel Xeon)"}, {"method": "r²SCAN0", "program": "our DFT code", "values": {"volume": 19.22, "a": 3.479, "c": 6.35}, "vCPU_hours": 1.6, "longest_run": "Our DFT code, r²SCAN0 relaxation (4 atoms, 405 k-points, 6 steps): 5.4 min on 16 vCPUs (Intel Xeon)"}, {"method": "r²SCANh", "program": "our DFT code", "values": {"volume": 19.25, "a": 3.484, "c": 6.345}, "vCPU_hours": 0.91, "longest_run": "Our DFT code, r²SCANh relaxation (4 atoms, 405 k-points, 6 steps): 2.9 min on 16 vCPUs (AMD EPYC)"}]}}